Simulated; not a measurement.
{"formula": "ZrO2", "space_group": "I4_1/amd", "property": "Bader charges", "method": {"name": "r²SCAN, with Bader's analysis of the density", "program": "our DFT code", "known_error": "In our tests on over 100 crystals, our DFT code's and VASP's mean charges of an element differed by 0.01 e in the median, and by about 0.3 e at most, in perchlorates, where our DFT code's match a calculation with all the electrons."}, "notes": ["A Bader charge is not an oxidation state: in a salt it's usually smaller, and in an alloy it also counts how the atoms share the space.", "Our own script averages the atoms' charges, and gives any maximum of the density on a bond between two like atoms of a non-metal or metalloid to those atoms.", "The remaining notes are on the crystal's structure and ground state.", "The gap in r²SCAN is typically 20 to 30% too narrow, by our tests."], "values": {"mean_charges_e": {"Zr": 2.69, "O": -1.35}, "mean_basin_volumes_Å3": {"Zr": 10.4, "O": 16.3}}, "structure": {"origin_choice": 2, "cell": {"a": 4.014, "c": 10.695}, "sites": [["Zr", "4a", 0, 0.75, 0.125], ["O", "8e", 0, 0.25, 0.0764]], "relaxed_in": "r²SCAN", "starting_structure": "a calculated one from the Alexandria database"}, "ground_state": {"method": "r²SCAN", "program": "our DFT code", "energy_above_hull_meV_per_atom": 48, "magnetic_order": "none"}, "notes_on_the_results": {"notes": ["The remaining notes are on the crystal's structure and ground state.", "The crystal lies 48 meV per atom above another structure of this formula, a measured one (COD 2300296) in space group P2_1/c."]}, "run_times": {"this_property": ["Our DFT code, r²SCAN single point with Bader charges (6 atoms, 512 k-points): 6 s on 4 vCPUs (Intel Xeon)."]}}